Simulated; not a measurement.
{"formula": "Mn(SO4)(OH)·2H2O", "space_group": "P2_1/c", "property": "band gap", "method": {"name": "HSE06, without phonons or spin–orbit coupling", "program": "dft", "known_error": "In our tests on 44 magnetic insulators of 3d metals, HSE06 missed the measured gap, mostly an edge of absorption, by 0.7 eV on average, and was usually too wide."}, "notes": ["The least direct gap is taken within one spin.", "HSE06's band edges were sought on its k-mesh, at points where the ground state's bands lie at or near their edges, and where its own levels pointed to a narrower gap. So a place that symmetry doesn't fix is usually taken from those bands, and is only rough.", "Coordinates of k are in the reciprocal axes of the conventional cell.", "The remaining notes are on the crystal's structure and ground state.", "r²SCAN+U+rVV10 can choose the wrong magnetic order, or give one to a crystal that really has none."], "caution": "The crystal's structure or ground state is in some doubt; see the notes after the results.", "structure": {"cell": {"a": 7.131, "b": 7.17, "c": 11.356, "beta": 119.28}, "sites": [["Mn", "2a", 0, 0, 0], ["Mn", "2c", 0, 0, 0.5], ["H", "4e", -0.0034, 0.0105, 0.2237], ["H", "4e", 0.2884, 0.1243, 0.7789], ["H", "4e", 0.2619, 0.7489, 0.0399], ["H", "4e", 0.2851, 0.5922, 0.2626], ["H", "4e", 0.2363, 0.5393, 0.7587], ["S", "4e", 0.3994, 0.2338, 0.5213], ["O", "4e", 0.1134, 0.7504, 0.0257], ["O", "4e", 0.1067, 0.0322, 0.1959], ["O", "4e", 0.1948, 0.02, 0.7266], ["O", "4e", 0.2368, 0.0778, 0.4774], ["O", "4e", 0.293, 0.0894, 0.0203], ["O", "4e", 0.4252, 0.6993, 0.841], ["O", "4e", 0.4728, 0.2613, 0.9215]], "relaxed_in": "r²SCAN+U+rVV10 (U = 1.7 eV on Mn)", "starting_structure": "a calculated one from the Materials Project"}, "values": {"band_gap_eV": 2.49, "gap_type": "indirect", "valence_top_at": "near k = (0, 0.41, 0.03)", "conduction_bottom_at": "zone-boundary point k = (0.5, 0, 0)", "least_direct_gap_eV": 2.66, "least_direct_gap_at": "Γ", "sizes_of_the_largest_moments_within_atomic_spheres_μB": {"Mn": 3.37}}, "ground_state": {"method": "r²SCAN+U+rVV10", "program": "dft", "energy_above_hull_meV_per_atom": 0, "band_gap_eV": 0.95, "magnetic_order": "ferromagnetic", "kind_of_order_is_decided_in_this_method": false}, "notes_on_the_results": {"notes": ["Both edges belong to the majority spin.", "The remaining notes are on the crystal's structure and ground state.", "The magnetic order is undecided, since the lowest states are too close to rank with confidence.", "The gap depends on the order: in r²SCAN+U+rVV10 and on the same k-points, another state, with opposed spins and no net moment, has a gap that is 0.11 eV wider."]}, "run_times": {"this_property": ["HSE06 single point with band energies (56 atoms, 18 k-points, bands at 7 k-points, spin-polarised): 2.9 min on 16 vCPUs (AMD EPYC)."]}}